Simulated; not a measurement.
{"subject": "A step of wet etching: the B–O bond of B(OH)F–OSi(OH)₃, attacked in water by F⁻ with NH₄⁺, with 3 further water molecules", "context": "The cluster is a free molecule that stands for one site of borosilicate glass, with no lattice to hold it. The etchant is met in ammonium fluoride. Clusters and etchants are crossed systematically, so this needn't be a workable etch, and one step's rate isn't a film's etch rate.", "cluster_smiles": "O[Si](O)(O)[O:2][B:1](O)F", "etchant_smiles": "[F-:3].[NH4+]", "numbered_atoms": "1 is the centre, 2 leaves it, and 3 or an atom like it attacks. Protons on N, O, S and halogens are free to move, so the names are of the starting forms.", "total_charge": 0, "method": {"search": "A learned potential (OrbMol-v2), with a correction for the solvent that we fitted to DFT, searched at random for the complexes, intermediates and saddles, with protons passing directly or by way of the other molecules. It kept only paths on which the named etchant breaks the named bond, though a water may bind the centre too, and which leave the cluster's other bonds whole. So an attack by another of the molecules, on another bond or on a capping group may be faster. Most of that search ran on a quicker network that we taught to copy the potential, which then refined the lowest. All structures are closed shells, so no path by way of radicals, or of the solid's own electrons and holes, was searched.", "structures_and_vibrations": "B3LYP-D4 in PySCF, in a C-PCM continuum of water with SMD's radii (but at least 2 Å for metals), then converged the lowest candidates, followed each saddle downhill to both its ends by relaxations in short steps, and gave the vibrations, by differences of its forces. Its basis is def2-SVP on H to F, and def2-TZVP on heavier atoms without the main groups' f functions, with diffuse functions on N, chalcogens and halogens. Every structure, vibration and energy here is from DFT or beyond. ", "energies": "Final energies are single points by PySCF, in the def2-TZVPD basis with density fitting, in SMD's continuum of water at 25 °C, with SMD18's radii for Br and I and at least 2 Å for each metal. Elements past Kr have def2's scalar-relativistic core potentials, and there is no other relativity, no spin–orbit coupling and no counterpoise correction. The second continuum is C-PCM, with 1.2 times the van der Waals radii (1.32 Å for H, and at least 2.4 Å for metals) and no surface tensions. The values in a vacuum are on the same structures. There most ions with two or more negative charges don't bind their last electrons, which only the basis holds in. CCSD(T) is a composite estimate of its basis limit in a vacuum, with ωB97M-V's solvation energy added: Hartree–Fock in quadruple zeta, MP2's correlation extrapolated from triple and quadruple zeta (both by PySCF), and Psi4's DLPNO-CCSD(T) less its local MP2 in triple zeta, with its normal cut-offs, but for a tight one on pairs and looser ones on triples. The bases are jun-cc-pV(n+d)Z for H, B to F and Al to Cl, cc-pwCVnZ for the d block, and aug-cc-pwCVnZ less its highest diffuse shell for the heavier p block, with core potentials from Cu on. The d block's outer cores and the heavier p block's d shells are correlated, and other cores are frozen. On 14 small reactions of ours, the local approximation was 0.014 eV (0.6% of their mean size) from canonical CCSD(T) on average, and at most 0.04 eV (3%), and bound every complex a little too weakly.", "charges_and_bond_orders": "Charges, Wiberg's bond orders (both in intrinsic atomic orbitals) and frontier levels are ωB97M-V's in SMD. Atoms are numbered by their lines in that point's own structure, and angles are in degrees.", "free_energies": "A free energy adds to each method's energy the zero-point and thermal terms of a rigid rotor and harmonic oscillator, with Grimme's free-rotor entropy for soft modes, at 1 mol/L. Each state is the lowest arrangement that was found for it, with no symmetry number or entropy of conformers, so values are for one bond. Changes of conformer and of hydrogen bonds, the moves of protons away from an intermediate's centre or within the reactants' and products' complexes, and a metal's uptake of water are all taken to be fast.", "barriers_and_rates": "The barrier is the largest rise in free energy along the path, from the separate reactants, their complex, or any intermediate that is reached before that rise's top. B3LYP-D4, with estimated thermal terms, judges which minima off the path are so reached. But where such a minimum seemed deep enough to raise the barrier, and its way in lay within about 30 kJ/mol of that top, ωB97M-V at 25 °C settles it for all methods. Every method's barrier is along the path that is lowest by ωB97M-V, which needn't be its own lowest. Rates are Eyring's, with no tunnelling or recrossing. The continuum is that of pure water at 25 °C at every temperature, which is a rough stand-in for a hot or concentrated bath, and its own entropy is counted in the energy. Bringing molecules together costs a gas's entropy here, so a barrier from the separate reactants probably grows too fast with temperature, by roughly 15 kJ/mol in 100 K, and these rates give no reliable activation energy."}, "known_errors": "These calculations missed their check against measurements, in every method. On 31 measured rates of molecules in water, ωB97M-V's barriers are 13 kJ/mol (17%) off on average, which is over a hundredfold in rate. It orders 49 of 53 clearly different pairs of molecules' rates rightly, but its differences are about as far off as the measured ones are large. Against 19 etch rates of Si, Ge and their compounds, each taken as one site's barrier, it's 27 kJ/mol (30%) off, and orders only 16 of 21 clear pairs rightly, so it doesn't predict selectivities. Its 22 activation energies are 30 kJ/mol (51%) too low on average. No molecule tested an oxidation, fluoride's attack on Si, or any bond of Si or Ge but Si–O, and nothing tested HfO₂, ZrO₂, a low-k film or any III–V compound but AlN. For four reactions of fluoroborates, ωB97M-V's barriers are 16 kJ/mol (17%) off on average. In our own tests, three new searches in place of the one, with an earlier and less thorough way of following them up, moved 102 barriers by 4 kJ/mol (6%) on average, 13 of them by over 10, and by at most 26. Converging and vibrating the structures again in a triple-zeta basis on every atom moved 21 smaller cases' barriers by 1.2 kJ/mol (1.4%) on average, and by at most 4. The forces leave out the grid's response. Adding it, on a finer grid, moved 34 structures' free energies by 0.3 kJ/mol on average (0.4% of a typical barrier), and by at most 3.", "separate_reactants": {"about": "The zero of every level is the cluster alone at 1 mol/L, and the etchant together with its waters at 1 mol/L, each in the continuum. That leaves out the coming together of F⁻ and NH₄⁺ from a dilute bath, whose free energy is −6 kJ/mol by ωB97M-V at 1 mol/L, from three waters round each. The etchant's waters are arranged as in a further search, for forms with fewer hydrogen bonds, whose softer vibrations lower the free energy. ", "cluster": {"centre": "B2", "centre's_charge": 1.08, "centre's_neighbours": [{"atoms": "B2–O4", "group": "O(Si), which leaves", "length_ang": 1.362, "bond_order": 0.97, "charge": -0.88, "hydrogen_bonds_accepted": 0}, {"atoms": "B2–O1", "group": "OH", "length_ang": 1.352, "bond_order": 1.04, "charge": -0.75, "hydrogen_bonds_accepted": 0, "angle_from_the_leaving_atom": 126}, {"atoms": "B2–F3", "group": "F", "length_ang": 1.349, "bond_order": 0.84, "charge": -0.45, "hydrogen_bonds_accepted": 0, "angle_from_the_leaving_atom": 117}], "highest_filled_eV": -11.726, "lowest_empty_eV": 0.464}, "etchant_with_its_waters": {"molecules": "F⁻ + NH₄⁺ + 3 H₂O", "highest_filled_eV": -11.274, "imaginary_modes_counted_as_real_per_cm": ["50i", "33i", "23i", "15i"]}}, "mechanism": "associative: the centre takes a new group, and the bond breaks afterwards", "lowest_path_found": [{"point": "the reactants' complex", "molecules": "BSiH₄O₅F + F⁻ + NH₄⁺ + 3 H₂O", "free_energy_at_25_C_kJ_per_mol": {"ωB97M-V": 23.5, "PBE0-D3(BJ)": 14.0, "r²SCAN-D4": 12.9, "LC-ωPBE-D3(BJ)": 26.0, "ωB97M-V in C-PCM": 15.3}, "energy_without_thermal_terms_by_ωB97M-V_kJ_per_mol": -60.3, "centre": "B6", "centre's_charge": 1.05, "centre's_neighbours": [{"atoms": "B6–O5", "group": "O(Si), which leaves", "length_ang": 1.353, "bond_order": 0.98, "charge": -0.88, "hydrogen_bonds_accepted": 0}, {"atoms": "B6–O7", "group": "OH", "length_ang": 1.347, "bond_order": 1.07, "charge": -0.76, "hydrogen_bonds_accepted": 0, "angle_from_the_leaving_atom": 126}, {"atoms": "B6–F8", "group": "F", "length_ang": 1.359, "bond_order": 0.82, "charge": -0.46, "hydrogen_bonds_accepted": 0, "angle_from_the_leaving_atom": 118}]}, {"point": "saddle 1", "what": "Between the two ends of its descents, B6–F9 forms.", "unstable_mode_per_cm": "187i", "that_mode_mostly_changes": ["B6–F9"], "free_energy_at_25_C_kJ_per_mol": {"ωB97M-V": 21.2, "PBE0-D3(BJ)": 21.7, "r²SCAN-D4": 12.6, "LC-ωPBE-D3(BJ)": 28.7, "ωB97M-V in C-PCM": 17.3}, "energy_without_thermal_terms_by_ωB97M-V_kJ_per_mol": -60.6, "note": "By ωB97M-V, with the thermal terms, it lies under a neighbouring minimum, and so is no barrier from that side.", "centre": "B6", "centre's_charge": 0.99, "centre's_neighbours": [{"atoms": "B6–O5", "group": "O(Si), which leaves", "length_ang": 1.373, "bond_order": 0.94, "charge": -0.88, "hydrogen_bonds_accepted": 0}, {"atoms": "B6–O7", "group": "OH", "length_ang": 1.368, "bond_order": 1.0, "charge": -0.78, "hydrogen_bonds_accepted": 0, "angle_from_the_leaving_atom": 125}, {"atoms": "B6–F8", "group": "F", "length_ang": 1.373, "bond_order": 0.79, "charge": -0.48, "hydrogen_bonds_accepted": 0, "angle_from_the_leaving_atom": 115}, {"atoms": "B6–F9", "group": "F", "length_ang": 2.061, "bond_order": 0.22, "charge": -0.59, "hydrogen_bonds_accepted": 3, "angle_from_the_leaving_atom": 98}]}, {"point": "intermediate 1", "what": "an adduct", "molecules": "BSiH₄O₅F₂⁻ + NH₄⁺ + 3 H₂O", "free_energy_at_25_C_kJ_per_mol": {"ωB97M-V": -18.5, "PBE0-D3(BJ)": -19.8, "r²SCAN-D4": -21.2, "LC-ωPBE-D3(BJ)": -13.4, "ωB97M-V in C-PCM": -29.0}, "energy_without_thermal_terms_by_ωB97M-V_kJ_per_mol": -107.8, "centre": "B6", "centre's_charge": 1.0, "centre's_neighbours": [{"atoms": "B6–O5", "group": "O(Si), which leaves", "length_ang": 1.437, "bond_order": 0.8, "charge": -0.92, "hydrogen_bonds_accepted": 0}, {"atoms": "B6–O7", "group": "OH", "length_ang": 1.473, "bond_order": 0.74, "charge": -0.75, "hydrogen_bonds_accepted": 2, "angle_from_the_leaving_atom": 110}, {"atoms": "B6–F8", "group": "F", "length_ang": 1.434, "bond_order": 0.7, "charge": -0.53, "hydrogen_bonds_accepted": 0, "angle_from_the_leaving_atom": 111}, {"atoms": "B6–F9", "group": "F", "length_ang": 1.43, "bond_order": 0.7, "charge": -0.53, "hydrogen_bonds_accepted": 0, "angle_from_the_leaving_atom": 109}], "imaginary_modes_counted_as_real_per_cm": ["35i"]}, {"point": "saddle 2", "what": "Between the two ends of its descents, H25 moves from O12 to O5.", "unstable_mode_per_cm": "338i", "that_mode_mostly_changes": ["O12–H25", "O5–H25"], "free_energy_at_25_C_kJ_per_mol": {"ωB97M-V": 41.7, "PBE0-D3(BJ)": 33.3, "r²SCAN-D4": 26.7, "LC-ωPBE-D3(BJ)": 42.7, "ωB97M-V in C-PCM": 38.5}, "energy_without_thermal_terms_by_ωB97M-V_kJ_per_mol": -41.6, "note": "By ωB97M-V, with the thermal terms, it lies under a neighbouring minimum, and so is no barrier from that side.", "centre": "B6", "centre's_charge": 1.02, "centre's_neighbours": [{"atoms": "B6–O5", "group": "OH(Si), which leaves", "length_ang": 1.521, "bond_order": 0.63, "charge": -0.81, "hydrogen_bonds_accepted": 0}, {"atoms": "B6–O7", "group": "OH", "length_ang": 1.44, "bond_order": 0.82, "charge": -0.78, "hydrogen_bonds_accepted": 1, "angle_from_the_leaving_atom": 112}, {"atoms": "B6–F8", "group": "F", "length_ang": 1.405, "bond_order": 0.73, "charge": -0.51, "hydrogen_bonds_accepted": 0, "angle_from_the_leaving_atom": 107}, {"atoms": "B6–F9", "group": "F", "length_ang": 1.417, "bond_order": 0.72, "charge": -0.51, "hydrogen_bonds_accepted": 0, "angle_from_the_leaving_atom": 107}], "other_changing_bonds": [{"atoms": "O5–H25", "length_ang": 1.142, "bond_order": 0.47}, {"atoms": "O12–H25", "length_ang": 1.291, "bond_order": 0.35}]}, {"point": "intermediate 2", "what": "an adduct", "molecules": "BSiH₄O₅F₂⁻ + NH₄⁺ + 3 H₂O", "free_energy_at_25_C_kJ_per_mol": {"ωB97M-V": 42.6, "PBE0-D3(BJ)": 35.6, "r²SCAN-D4": 29.7, "LC-ωPBE-D3(BJ)": 44.7, "ωB97M-V in C-PCM": 38.4}, "energy_without_thermal_terms_by_ωB97M-V_kJ_per_mol": -43.1, "centre": "B6", "centre's_charge": 1.03, "centre's_neighbours": [{"atoms": "B6–O5", "group": "OH(Si), which leaves", "length_ang": 1.533, "bond_order": 0.61, "charge": -0.79, "hydrogen_bonds_accepted": 0}, {"atoms": "B6–O7", "group": "OH", "length_ang": 1.436, "bond_order": 0.82, "charge": -0.78, "hydrogen_bonds_accepted": 1, "angle_from_the_leaving_atom": 112}, {"atoms": "B6–F8", "group": "F", "length_ang": 1.402, "bond_order": 0.74, "charge": -0.51, "hydrogen_bonds_accepted": 0, "angle_from_the_leaving_atom": 106}, {"atoms": "B6–F9", "group": "F", "length_ang": 1.413, "bond_order": 0.72, "charge": -0.51, "hydrogen_bonds_accepted": 0, "angle_from_the_leaving_atom": 106}]}, {"point": "held point 1", "what": "No clearly lower saddle was found for this part, in which B6–O5 breaks. So B3LYP-D4 held that bond at a series of lengths, and relaxed each structure from its neighbour, starting from an arrangement that the learned potential had searched for. This is that scan's highest point.", "scan's_lengths_ang": [1.54, 1.64, 1.79, 1.96, 2.13, 2.29, 2.45], "scan's_B3LYP-D4_energies_above_a_minimum_with_the_bond_whole_kJ_per_mol": [7.1, 8.5, 17.8, 26.8, 30.4, 31.2, 31.1], "free_energy_at_25_C_kJ_per_mol": {"ωB97M-V": 61.6, "PBE0-D3(BJ)": 58.1, "r²SCAN-D4": 49.7, "LC-ωPBE-D3(BJ)": 70.0, "ωB97M-V in C-PCM": 52.1}, "energy_without_thermal_terms_by_ωB97M-V_kJ_per_mol": -13.9, "centre": "B6", "centre's_charge": 1.09, "centre's_neighbours": [{"atoms": "B6–O5", "group": "OH(Si), which leaves", "length_ang": 2.29, "bond_order": 0.16, "charge": -0.88, "hydrogen_bonds_accepted": 0}, {"atoms": "B6–O7", "group": "OH", "length_ang": 1.347, "bond_order": 1.04, "charge": -0.77, "hydrogen_bonds_accepted": 1, "angle_from_the_leaving_atom": 100}, {"atoms": "B6–F8", "group": "F", "length_ang": 1.348, "bond_order": 0.83, "charge": -0.46, "hydrogen_bonds_accepted": 0, "angle_from_the_leaving_atom": 94}, {"atoms": "B6–F9", "group": "F", "length_ang": 1.351, "bond_order": 0.83, "charge": -0.46, "hydrogen_bonds_accepted": 0, "angle_from_the_leaving_atom": 92}], "other_imaginary_modes_counted_as_real_per_cm": ["10i"]}, {"point": "the products' complex", "molecules": "SiH₄O₄ + BH₂O₂F₂⁻ + NH₄⁺ + 2 H₂O", "free_energy_at_25_C_kJ_per_mol": {"ωB97M-V": -8.9, "PBE0-D3(BJ)": -12.7, "r²SCAN-D4": -11.9, "LC-ωPBE-D3(BJ)": -7.0, "ωB97M-V in C-PCM": -18.3}, "energy_without_thermal_terms_by_ωB97M-V_kJ_per_mol": -94.6, "centre": "B6", "centre's_charge": 1.02, "centre's_neighbours": [{"atoms": "B6–O5", "group": "OH(Si), which leaves", "length_ang": 3.485, "bond_order": 0, "charge": -0.94, "hydrogen_bonds_accepted": 0}, {"atoms": "B6–O7", "group": "OH", "length_ang": 1.462, "bond_order": 0.75, "charge": -0.75, "hydrogen_bonds_accepted": 2}, {"atoms": "B6–F8", "group": "F", "length_ang": 1.433, "bond_order": 0.7, "charge": -0.54, "hydrogen_bonds_accepted": 0}, {"atoms": "B6–F9", "group": "F", "length_ang": 1.43, "bond_order": 0.71, "charge": -0.53, "hydrogen_bonds_accepted": 0}, {"atoms": "B6–O13", "group": "OH", "length_ang": 1.452, "bond_order": 0.78, "charge": -0.77, "hydrogen_bonds_accepted": 1}]}], "barrier": {"at_25_C_kJ_per_mol": {"ωB97M-V": 80.1, "PBE0-D3(BJ)": 77.9, "r²SCAN-D4": 70.8, "LC-ωPBE-D3(BJ)": 83.3, "ωB97M-V in C-PCM": 81.0}, "range_over_the_methods_kJ_per_mol": 12.5, "that_range_as_percent_of_ωB97M-V's_barrier": 16, "by_ωB97M-V_it_runs": "from intermediate 1 to held point 1", "its_parts_by_ωB97M-V_kJ_per_mol": {"energy_in_a_vacuum": 66.3, "the_continuum": 27.6, "zero_point_energy": -8.4, "thermal_enthalpy": 1.5, "minus_T_times_entropy": -6.9}, "the_same_rise_by_the_structures'_B3LYP-D4_kJ_per_mol": 79.6}, "rates": [{"celsius": 25, "barrier_by_ωB97M-V_kJ_per_mol": 80.1, "log10_of_the_rate_per_second_with_1_mol_per_L_of_etchant_with_its_parts_together": {"ωB97M-V": -1.2, "PBE0-D3(BJ)": -0.9, "r²SCAN-D4": 0.4, "LC-ωPBE-D3(BJ)": -1.8, "ωB97M-V in C-PCM": -1.4}}, {"celsius": 80, "barrier_by_ωB97M-V_kJ_per_mol": 79.4, "log10_of_the_rate_per_second_with_1_mol_per_L_of_etchant_with_its_parts_together": {"ωB97M-V": 1.1, "PBE0-D3(BJ)": 1.4, "r²SCAN-D4": 2.5, "LC-ωPBE-D3(BJ)": 0.6, "ωB97M-V in C-PCM": 1.0}}], "net_reaction": {"about": "That bond's reaction with the neutral reagent, between separate molecules in the continuum with no explicit water, each at 1 mol/L but for water, which is pure. Against eight measured equilibria, ωB97M-V's net reactions are 28 kJ/mol (109%) too favourable for the four in which HF replaces a borate's OH, and 6 (47%) off on average for the rest. Against the NBS tables (Wagman et al., J. Phys. Chem. Ref. Data 11, Suppl. 2, 1982), ωB97M-V in SMD hydrates a lone HF 14 kJ/mol (43%) too weakly, and a water 4 kJ/mol (16%) too strongly, which by itself makes the side with HF too high.", "smiles": "F + OB(F)O[Si](O)(O)O >> OB(F)F + O[Si](O)(O)O", "free_energy_at_25_C_kJ_per_mol": {"ωB97M-V": -17.8, "PBE0-D3(BJ)": -17.0, "r²SCAN-D4": -20.1, "LC-ωPBE-D3(BJ)": -16.6, "CCSD(T)": -16.7, "ωB97M-V in C-PCM": -11.1}, "energy_without_thermal_terms_by_ωB97M-V_kJ_per_mol": -8.6}, "other_saddles_or_held_points": {"about": "These are the structures' own B3LYP-D4 energies, with no thermal terms, above the reactants' complex. None is on the paths above.", "list": [{"between": ["intermediate 2", "an adduct"], "is_a_saddle": true, "energy_kJ_per_mol": 68.0, "changing_bonds_ang": ["O–H 1.27", "N–H 1.24"]}, {"between": ["the products' complex", "intermediate 1"], "is_a_saddle": false, "energy_kJ_per_mol": 68.5, "changing_bonds_ang": ["O–B 3.10"]}, {"between": ["the products' complex", "an adduct"], "is_a_saddle": true, "energy_kJ_per_mol": 73.1, "changing_bonds_ang": ["O–B 1.91"]}]}, "starts_in_the_search": 8822, "doubts": ["Some of these results are doubtful; see the notes after them."], "series": ["B–OSi(OH)₃, with OH or F on the centre, in which what changes is the number of F groups on the centre", "B(OH)F–OSi(OH)₃ with each etchant"], "structures_ang": {"the separate cluster": ["O 2.214 0.221 0.915", "B 1.408 1.236 0.529", "F 1.891 2.487 0.670", "O 0.155 1.106 0.010", "Si -0.837 -0.156 -0.343", "O -2.262 -0.012 0.423", "O 0.053 -1.451 0.114", "O -1.266 -0.151 -1.909", "H 1.799 -0.653 0.785", "H -2.289 -0.008 1.391", "H -0.277 -2.356 0.008", "H -0.589 -0.264 -2.593"], "the reactants' complex": ["O 0.570 -0.267 1.717", "Si 1.189 -1.479 0.820", "O 0.384 -2.881 0.887", "O 2.677 -1.828 1.402", "O 1.272 -0.990 -0.738", "B 1.221 -0.049 -1.708", "O 0.100 0.456 -2.258", "F 2.400 0.416 -2.199", "F -1.692 0.673 1.114", "N -0.488 2.720 -0.087", "O -1.704 -3.149 -0.746", "O 1.974 2.095 1.191", "O -2.119 -0.487 -1.118", "H -0.356 0.089 1.500", "H -0.408 -3.015 0.293", "H 3.291 -1.098 1.571", "H -0.745 0.088 -1.874", "H 0.465 2.686 0.335", "H -0.420 2.507 -1.089", "H -0.902 3.648 0.042", "H -1.070 1.975 0.386", "H -1.954 -2.203 -0.905", "H -2.474 -3.548 -0.314", "H 2.235 2.593 1.980", "H 1.553 1.274 1.530", "H -2.046 -0.036 -0.223", "H -2.954 -0.189 -1.510"], "saddle 1": ["O -1.208 2.273 -1.008", "Si -2.178 1.234 -0.219", "O -2.384 1.675 1.337", "O -3.647 1.305 -0.947", "O -1.593 -0.278 -0.348", "B -0.783 -1.287 0.112", "O -0.453 -1.504 1.422", "F -0.749 -2.411 -0.676", "F 1.016 -0.552 -0.579", "N 2.461 -2.723 -0.753", "O 0.650 1.120 -2.554", "O -0.246 0.885 2.770", "O 1.710 1.435 1.019", "H -0.541 1.895 -1.645", "H -1.644 1.471 1.963", "H -4.381 0.823 -0.537", "H -0.451 -0.701 1.989", "H 2.313 -3.283 0.095", "H 2.158 -3.270 -1.567", "H 1.898 -1.821 -0.692", "H 3.462 -2.516 -0.844", "H 0.826 0.404 -1.889", "H 0.277 0.671 -3.327", "H -0.039 1.029 3.705", "H 0.545 1.181 2.241", "H 1.479 0.699 0.396", "H 1.501 2.247 0.534"], "intermediate 1": ["O -2.550 -0.411 0.219", "Si -1.485 0.012 1.387", "O -0.965 1.541 1.101", "O -2.312 0.074 2.807", "O -0.223 -0.983 1.489", "B 0.360 -2.139 0.863", "O 0.856 -1.800 -0.481", "F -0.587 -3.211 0.764", "F 1.443 -2.611 1.669", "N -0.136 1.732 -1.668", "O 2.217 0.540 -0.620", "O 1.622 1.949 1.656", "O -1.145 -0.903 -2.080", "H -2.171 -0.620 -0.669", "H -0.033 1.758 1.383", "H -2.657 -0.757 3.166", "H 1.335 -2.545 -0.874", "H -0.598 0.907 -2.096", "H -0.602 1.932 -0.764", "H -0.179 2.542 -2.292", "H 0.849 1.468 -1.458", "H 3.109 0.412 -0.973", "H 1.804 -0.363 -0.565", "H 1.921 2.865 1.554", "H 1.959 1.473 0.858", "H -1.446 -1.519 -2.764", "H -0.388 -1.342 -1.613"], "saddle 2": ["O 2.710 0.521 -0.093", "Si 1.587 -0.303 -0.969", "O 2.441 -1.416 -1.836", "O 0.642 0.662 -1.778", "O 0.645 -1.183 0.146", "B 1.018 -1.560 1.571", "O 0.727 -0.500 2.501", "F 0.244 -2.684 1.904", "F 2.394 -1.896 1.555", "N -0.751 2.420 -0.287", "O -1.803 0.022 -2.525", "O -1.772 -1.128 -0.122", "O -1.634 0.720 1.843", "H 3.310 -0.002 0.461", "H 1.945 -2.058 -2.365", "H -1.812 -0.609 -3.260", "H 1.371 0.220 2.439", "H -0.173 3.204 0.028", "H -1.113 1.900 0.539", "H -1.541 2.789 -0.827", "H -0.172 1.755 -0.897", "H -1.939 -0.720 -1.020", "H -0.835 0.240 -2.363", "H -1.995 -0.442 0.556", "H -0.487 -1.177 -0.006", "H -0.811 0.298 2.201", "H -2.194 0.928 2.605"], "intermediate 2": ["O 2.704 0.517 -0.081", "Si 1.591 -0.301 -0.971", "O 2.448 -1.415 -1.830", "O 0.639 0.659 -1.773", "O 0.648 -1.192 0.149", "B 1.021 -1.572 1.586", "O 0.732 -0.508 2.507", "F 0.241 -2.691 1.911", "F 2.393 -1.910 1.556", "N -0.763 2.421 -0.289", "O -1.804 0.030 -2.555", "O -1.805 -1.133 -0.125", "O -1.627 0.735 1.853", "H 3.323 -0.005 0.452", "H 1.958 -2.049 -2.374", "H -1.803 -0.605 -3.286", "H 1.381 0.208 2.447", "H -0.191 3.213 0.018", "H -1.116 1.903 0.544", "H -1.559 2.778 -0.828", "H -0.182 1.757 -0.895", "H -1.963 -0.720 -1.017", "H -0.840 0.240 -2.375", "H -2.016 -0.445 0.549", "H -0.431 -1.183 0.002", "H -0.807 0.304 2.205", "H -2.171 0.963 2.620"], "held point 1": ["O 2.018 -0.454 -1.730", "Si 0.469 -0.620 -1.178", "O -0.434 -1.087 -2.479", "O -0.172 0.705 -0.563", "O 0.568 -1.839 -0.055", "B 2.112 -1.527 1.607", "O 2.757 -0.449 1.120", "F 2.659 -2.749 1.447", "F 1.154 -1.428 2.555", "N -1.298 2.635 -1.910", "O -2.156 0.370 1.194", "O -1.800 -2.333 1.164", "O 1.353 1.781 1.322", "H 2.679 -0.393 -1.018", "H -0.157 -1.884 -2.954", "H -2.974 0.660 0.762", "H 2.297 0.422 1.309", "H -0.702 2.949 -2.683", "H -0.813 1.817 -1.366", "H -1.465 3.428 -1.281", "H -2.196 2.322 -2.292", "H -2.040 -1.377 1.272", "H -1.433 0.528 0.520", "H -1.697 -2.675 2.064", "H -0.277 -2.084 0.408", "H 0.713 1.446 0.625", "H 0.838 1.834 2.141"], "the products' complex": ["O -1.117 -0.652 -2.323", "Si -1.649 -0.999 -0.803", "O -3.119 -1.689 -1.017", "O -1.755 0.366 0.088", "O -0.596 -2.047 -0.150", "B 0.489 -0.481 2.768", "O 1.148 -0.956 1.552", "F -0.168 -1.560 3.444", "F 1.449 0.046 3.687", "N 1.883 0.975 -0.411", "O 1.629 -0.579 -2.783", "O -0.418 2.624 -0.831", "O -0.464 0.535 2.357", "H -1.661 -0.101 -2.906", "H -3.671 -1.852 -0.237", "H -1.295 0.404 0.985", "H 1.879 -1.559 1.753", "H 1.922 0.433 -1.302", "H 1.664 0.319 0.371", "H 1.821 -0.108 -3.608", "H 1.126 1.686 -0.495", "H 2.781 1.436 -0.239", "H 0.648 -0.615 -2.730", "H -1.011 1.896 -0.537", "H -0.582 3.348 -0.207", "H -1.022 0.824 3.093", "H 0.092 -1.693 0.480"]}, "notes_on_the_results": {"doubts": ["The highest point of the climb is held point 1, and no saddle, so the barrier is only a rough one."]}, "run_times": ["search by a learned potential (OrbMol-v2) plus a model of solvation (27 atoms): 900 s on 32 vCPUs (AMD EPYC).", "convergence of saddles, with the descents to their ends, by B3LYP-D4 in C-PCM water, in PySCF, 6 runs (27 atoms): 654 to 1,180 s each on 8 vCPUs (AMD EPYC).", "relaxation of the lowest candidates by B3LYP-D4 in C-PCM water, in PySCF, 4 runs (27 atoms): 469 to 552 s each on 8 vCPUs (AMD EPYC, Intel Xeon).", "vibrations by B3LYP-D4 in C-PCM water, in PySCF, 9 runs (27 atoms): 808 to 1,304 s each on 16 vCPUs (AMD EPYC, Intel Xeon).", "def2-TZVPD single points in PySCF, in four functionals in SMD water, and in ωB97M-V also in C-PCM and a vacuum, 11 runs (27 atoms): 501 to 757 s each on 8 vCPUs (AMD EPYC, Intel Xeon).", "search by a learned potential (OrbMol-v2) plus a model of solvation, 5 runs (12 to 27 atoms): 67 to 1,237 s each on 16 vCPUs (AMD EPYC, Intel Xeon).", "relaxed scan of a bond by B3LYP-D4 in C-PCM water, in PySCF (27 atoms): 336 s on 8 vCPUs (Intel Xeon).", "relaxation of the lowest candidates by B3LYP-D4 in C-PCM water, in PySCF, 9 runs (2 to 15 atoms): 12 to 224 s each on 4 vCPUs (AMD EPYC, Intel Xeon).", "vibrations by B3LYP-D4 in C-PCM water, in PySCF, 5 runs (2 to 15 atoms): 7 to 260 s each on 4 vCPUs (AMD EPYC).", "search by a learned potential (OrbMol-v2) plus a model of solvation, 3 runs (2 to 9 atoms): 11 to 208 s each on 4 vCPUs (AMD EPYC).", "def2-TZVPD single points in PySCF, in four functionals in SMD water, and in ωB97M-V also in C-PCM and a vacuum, 5 runs (2 to 15 atoms): 11 to 171 s each on 4 vCPUs (AMD EPYC, Intel Xeon)."]}